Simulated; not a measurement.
{"formula": "TlMgPO4·6H2O", "space_group": "Pmn2_1", "property": "refractive index and optical absorption", "method": {"name": "r²SCAN+rVV10 by independent particles, moved to HSE06's gap, without excitons, local fields, phonons or spin–orbit coupling", "program": "dft", "known_error": "In our tests on 54 crystals with direct gaps over 1.2 eV, it missed the refractive index measured below the gap by 3% on average, while Abbe numbers were about a quarter too high, and absorption near the edge was often only half the measured."}, "notes": ["Local fields would lower the index and the absorption most for light polarised perpendicular to its layers. In our tests on four layered semiconductors, that index less the one within the layers was 0.2 to 0.6 too high, so a large birefringence may be half the real one, and a small one many times too small or of the wrong sign. If p, d or f levels of Tl form a band edge, spin–orbit coupling mixes them, which can brighten a weak or forbidden transition, though not one that parity forbids, and can shrink the spread between polarisations.", "The onsets share the error of HSE06's gap. In our tests on 56 compounds of Tl, Pb or Bi, HSE06 without spin–orbit coupling missed the measured gap by 0.5 eV on average, and was usually too wide.", "The remaining notes are on the crystal's structure and ground state.", "The gap in r²SCAN+rVV10 is typically 20 to 30% too narrow, by our tests.", "With spin–orbit coupling a gap in r²SCAN+rVV10 is usually too narrow, so it needn't be nearer the real one than the gap without."], "caution": "Some of these results are doubtful; see the notes after them.", "structure": {"cell": {"a": 6.764, "b": 6.088, "c": 11.146}, "sites": [["Tl", "2a", 0, 0.1332, 0.0083], ["Mg", "2a", 0, 0.1143, 0.3539], ["H", "2a", 0, 0.6634, 0.3849], ["H", "2a", 0, 0.7681, 0.5161], ["H", "4b", 0.1184, 0.4936, 0.2344], ["H", "4b", 0.1748, 0.6834, 0.9226], ["H", "4b", 0.1758, 0.8903, 0.706], ["H", "4b", 0.2052, 0.2906, 0.5444], ["H", "4b", 0.2474, 0.1379, 0.7208], ["P", "2a", 0, 0.5111, 0.7211], ["O", "2a", 0, 0.4304, 0.2755], ["O", "2a", 0, 0.5401, 0.8579], ["O", "2a", 0, 0.7398, 0.6596], ["O", "2a", 0, 0.8026, 0.4286], ["O", "4b", 0.1872, 0.3868, 0.6805], ["O", "4b", 0.2103, 0.0168, 0.2322], ["O", "4b", 0.2279, 0.2202, 0.4649]], "relaxed_in": "r²SCAN+rVV10", "starting_structure": "a calculated one from the Materials Project"}, "values": {"refractive_index_at_long_wavelengths": 1.6, "electronic_permittivity": 2.56, "refractive_index_at_589_nm": 1.62, "refractive_index_at_589_nm_by_polarisation": {"along a": 1.61, "along b": 1.62, "along c": 1.62}, "birefringence_at_long_wavelengths": 0.006, "birefringence_at_589_nm": 0.006, "abbe_number": 51, "onset_of_direct_absorption_at_1_per_μm_eV": 6.27, "onset_above_band_gap_eV": 0.15, "onset_of_direct_absorption_at_10_per_μm_eV": 6.41, "direct_absorption_at_589_nm_per_μm": 0, "efficiency_of_an_ideal_solar_cell_0.5_μm_thick_by_direct_absorption_percent": 0.0}, "ground_state": {"method": "r²SCAN+rVV10", "program": "dft", "energy_above_hull_meV_per_atom": 0, "magnetic_order": "none"}, "notes_on_the_results": {"notes": ["Every transition is moved up by 1.11 eV, which makes the least direct gap 6.22 eV, as in HSE06. The band gap in HSE06 is 6.11 eV, and without phonons nothing is absorbed between the two.", "The transition across r²SCAN+rVV10's least direct gap, at Γ, is weak: its Kane energy 2|p|²/m is 0.02 eV, as a mean over polarisations (0.00 along a, 0.05 along b and 0.00 along c). The first transition at that point whose mean Kane energy is 1 eV or more lies 0.57 eV higher.", "Some polarisation reaches 1 per μm at 6.25 eV, and at 6.36 eV all of them do, a spread of 0.11 eV. By axis, it is first reached at 6.27 eV along a, 6.36 eV along b and 6.25 eV along c.", "Up to 13 eV, the mean ε₂, smoothed by 0.1 eV, has peaks of 2.5 at 7.6 eV, 2.5 at 8.2 eV and 2.1 at 11.3 eV.", "Spin–orbit coupling, which is left out, narrows the least direct gap by 0.39 eV, and may move the onsets by as much."]}, "run_times": {"this_property": ["HSE06 single point with band energies (50 atoms, 18 k-points, bands at 9 k-points): 78 s on 16 vCPUs (AMD EPYC).", "r²SCAN+rVV10 single point with independent-particle optics, 2 runs (50 atoms, 36 k-points): 27 s (1 k-point for the optics, 79 empty bands) and 5.0 min (116 empty bands, k·p interpolation between the k-points) on 16 vCPUs (AMD EPYC).", "Together these used 1.8 vCPU-hours."]}}